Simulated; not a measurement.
{"formula": "Mn2P2O7", "space_group": "C2/m", "property": "effective masses", "method": {"name": "r²SCAN+U without spin–orbit coupling or phonons, as the bare bands' conductivity masses, averaged over each edge's carriers at 300 K", "program": "The DFT code and BoltzTraP2 26.3.1"}, "notes": ["A carrier's mass is the harmonic mean over directions.", "The distance to the next band is the least at one k-point, among the states within 0.1 eV of the edge.", "The moments are held in their order, which a real crystal may have lost at 300 K. Another order, even of nearly the same energy, can halve or double a heavy mass.", "These masses can depend strongly on the U, and with the same U two codes differed by a quarter in one of our tests. Real carriers in such a crystal may hop as small polarons, which are left out.", "The remaining notes are on the crystal's structure and ground state.", "In our tests on oxides of divalent Mn or Ni, the gap in r²SCAN with a U was mostly too narrow, by up to 1.8 eV.", "r²SCAN+U can choose the wrong magnetic order, or give one to a crystal that really has none."], "caution": "Some of these results are doubtful; see the notes after them.", "structure": {"cell": {"a": 6.646, "b": 8.599, "c": 4.55, "beta": 102.64}, "sites": [["Mn", "4g", 0, 0.3086, 0], ["P", "4i", 0.2167, 0, 0.4089], ["O", "2c", 0, 0, 0.5], ["O", "4i", 0.3733, 0, 0.7078], ["O", "8j", 0.226, 0.1472, 0.2257]], "relaxed_in": "r²SCAN+U (U = 1.7 eV on Mn)", "starting_structure": "a calculated one from the Materials Project"}, "values": {"electron_mass_mₑ": 0.51, "electron_masses_by_direction_mₑ": {"along a": 0.48, "along b": 0.51, "normal to the ab plane": 0.54}, "electron_density_of_states_mass_mₑ": 0.5, "effective_density_of_conduction_states_at_300_K_per_cm3": 8.9e+18, "distance_to_the_next_conduction_band_of_its_spin_eV": 0.68, "hole_mass_mₑ": 15, "hole_masses_by_direction_mₑ": {"at 27° from the normal to the bc plane": 7.4, "at 27° from c": 28, "along b": 33}, "hole_density_of_states_mass_mₑ": 17, "effective_density_of_valence_states_at_300_K_per_cm3": 1.8e+21, "distance_to_the_next_valence_band_of_its_spin_eV": 0.0}, "ground_state": {"method": "r²SCAN+U", "program": "dft", "energy_above_hull_meV_per_atom": 0, "magnetic_order": "antiferromagnetic"}, "notes_on_the_results": {"notes": ["The magnetic cell is twice as large as the crystal's primitive cell. That folds the bands, so the next band can be the same one, brought from another wavevector."], "on_the_method": {"known_error": "We have no test on magnets or on bands as narrow as its holes', whose masses depend strongly on the functional and the U, and whose real carriers often hop as small polarons."}}, "run_times": {"this_property": ["r²SCAN+U single point with band energies, 5 runs (22 atoms, 162 k-points, spin-polarised): from 22 s (bands at 70 k-points) to 2.0 min (bands at 291 k-points) on 16 vCPUs, summing to 5.6 min.", "BoltzTraP2, band interpolation and Boltzmann transport (22 atoms, 8 bands, 450 irreducible k-points): 6 s on 4 vCPUs (Intel Xeon).", "Together these used 89 vCPU-minutes."]}}